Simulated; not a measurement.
{"formula": "ZnGa2Al9", "space_group": "P4/mmm", "property": "electric field gradients and quadrupole couplings", "method": {"name": "r²SCAN", "program": "dft", "known_error": "In our tests on 74 crystals, 83 quadrupole couplings of various elements lay typically 10% from the measured ones, and within 25% four times in five, though small ones can be far off."}, "notes": ["The gradients are for atoms at rest. Vzz is the tensor's principal value of largest size. A coupling is the size of eQVzz/h, for the isotope's tabulated quadrupole moment Q (Stone, IAEA, INDC(NDS)-0833, 2021). A site's number counts its element's sites in the structure's order."], "caution": "Some of these results are doubtful; see the notes after them.", "structure": {"cell": {"a": 3.999, "c": 11.968}, "sites": [["Zn", "1a", 0, 0, 0], ["Ga", "2g", 0, 0, 0.3334], ["Al", "1c", 0.5, 0.5, 0], ["Al", "2e", 0, 0.5, 0.5], ["Al", "2h", 0.5, 0.5, 0.3328], ["Al", "4i", 0, 0.5, 0.1641]], "relaxed_in": "r²SCAN", "starting_structure": "a calculated one from the Alexandria database"}, "values": {"sites": {"Zn": {"Vzz_1e21_V_per_m2": -0.25, "asymmetry": 0.0, "isotope": "67Zn", "quadrupole_coupling_size_MHz": 0.724, "highest_NQR_line_MHz": 0.217}, "Ga": {"Vzz_1e21_V_per_m2": null}, "Al1": {"Vzz_1e21_V_per_m2": -0.53, "asymmetry": 0.0, "Vzz_axis": "along c", "isotope": "27Al", "quadrupole_coupling_size_MHz": 1.88, "highest_NQR_line_MHz": 0.565}, "Al2": {"Vzz_1e21_V_per_m2": -0.65, "asymmetry": 0.15, "Vzz_axis": "at right angles to c", "isotope": "27Al", "quadrupole_coupling_size_MHz": 2.31, "highest_NQR_line_MHz": 0.689}, "Al3": {"Vzz_1e21_V_per_m2": -0.71, "asymmetry": 0.0, "Vzz_axis": "along c", "isotope": "27Al", "quadrupole_coupling_size_MHz": 2.51, "highest_NQR_line_MHz": 0.753}, "Al4": {"Vzz_1e21_V_per_m2": -0.66, "asymmetry": 0.03, "Vzz_axis": "at right angles to c", "isotope": "27Al", "quadrupole_coupling_size_MHz": 2.34, "highest_NQR_line_MHz": 0.703}}}, "ground_state": {"method": "r²SCAN", "program": "dft", "energy_above_hull_meV_per_atom": 52, "magnetic_order": "none"}, "notes_on_the_results": {"notes": ["In 10²¹ V/m², Vzz comes out as +0.05 (asymmetry 0.00) at Ga. That isn't given as a value, since it changes much with the k-points.", "At Al1, a coarser mesh of k-points changes the gradient by 7%.", "By Löwdin's projections, Al2's p orbital along the axis of Vzz holds 0.69 electrons, and the two across it 0.64 each on average; Al3's p orbital along the axis of Vzz holds 0.68 electrons, and the two across it 0.64 each on average; Al4's p orbital along the axis of Vzz holds 0.69 electrons, and the two across it 0.73 each on average. These counts move charge from anions to cations, so they compare only between sites with like neighbours, and to about 0.03 electron. In our tests an imbalance of under 0.2 electron followed the gradient poorly.", "At Zn, a coarser mesh of k-points may change the gradient by up to a quarter, or by 0.04 × 10²¹ V/m² where it is small."]}, "run_times": {"this_property": ["r²SCAN single point with electric field gradients (12 atoms, 968 k-points): 6 s on 16 vCPUs (AMD EPYC).", "r²SCAN single point with electric field gradients (12 atoms, 486 k-points): 12 s on 4 vCPUs (AMD EPYC).", "r²SCAN single point (12 atoms, 486 k-points): 15 s on 4 vCPUs (AMD EPYC).", "Together these used 3.4 vCPU-minutes."]}}